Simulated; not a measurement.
{"formula": "V2CrGa", "space_group": "P4_2/mmc", "property": "relaxed structure and formation energy", "method": {"name": "r²SCAN", "program": "dft", "known_error": "On magnetic metals in our tests, it missed measured formation enthalpies by 0.08 eV per atom and volumes by 2% on average. Its competing phases and elements may have used any of our builds. Put on one zero, their energies agreed within 0.13 meV per atom in nine of ten, but about one magnetic run in fifty ended in another state."}, "notes": ["A learned potential took the relaxation's first steps, and DFT finished it. No distortion of lower symmetry was looked for, except any that an order of spins or orbitals brings, so the crystal may be unstable against one.", "The hull is built from a list of measured and predicted phases of these elements, in the same method. Most of those were relaxed by a learned potential and then loosely by DFT, which in a few left the potential's cell as it was.", "In our tests the cohesive energies of 22 transition metals missed by 0.4 eV per atom on average, and a compound carries its elements' errors in proportion.", "The states at the Fermi level are averaged over about 0.1 eV.", "The formation energy is relative to bcc V, antiferromagnetic bcc Cr and α-Ga.", "r²SCAN puts the magnetic metals Cr, Fe and Co too low in energy beside many of their compounds, so one that has been made can seem unstable, most of all where that element is among its competing phases. In our tests, the formation energies of CoSb, Co₂P, Zr₂Co, HfCo₂, FeGe, FeSi and Cr₃Si lay about 0.1 to 0.2 eV per atom above measured ones, but those of Pt's alloys with Cr or Fe (CrPt₃, FePt, FePt₃ and Fe₃Pt) lay about as far below.", "r²SCAN can give a metal moments that are too large, or that the real one lacks, and can choose the wrong order."], "caution": "Some of these results are doubtful; see the notes after them.", "values": {"formation_energy_eV_per_atom": -0.172, "energy_above_hull_meV_per_atom": 42, "cohesive_energy_eV_per_atom": 4.09, "band_gap_eV": 0.0, "states_at_fermi_level_per_eV_per_atom": 0.43, "unenhanced_sommerfeld_coefficient_mJ_per_K2_per_mol_of_atoms": 1.0, "density_g_per_cm3": 6.68, "volume_Å3_per_atom": 13.9, "magnetic_order": "antiferromagnetic", "kind_of_order_is_decided_in_this_method": true, "net_moment_μB_per_formula_unit": 0.0, "dimensions_of_bonding": 3, "is_polar": false, "nearest_neighbours_Å": {"V–V": 2.33, "Cr–Cr": 2.42, "V–Ga": 2.67}, "neighbours": {"V": "6 V (1 at 2.33, 1 at 2.46 and 4 at 2.93 Å), 4 Ga (2 at 2.67 and 2 at 2.71 Å) and 4 Cr at 2.95 Å", "Cr": "2 Cr at 2.42 Å (180° apart), 4 Ga at 2.69 Å and 8 V at 2.95 Å", "Ga": "8 V (4 at 2.67 and 4 at 2.71 Å) and 4 Cr at 2.69 Å [icosahedron]"}, "lowest_mixture_of_other_formulas": [{"formula": "V3Ga", "space_group": "Fm-3m", "share_of_atoms": 0.5, "formation_energy_eV_per_atom": -0.278, "structure_is_from": "our own calculations"}, {"formula": "VGa", "space_group": "P4/mmm", "share_of_atoms": 0.25, "formation_energy_eV_per_atom": -0.301, "structure_is_by_analogy": true}, {"formula": "Cr", "share_of_atoms": 0.25}], "energy_above_that_mixture_meV_per_atom": 42}, "structure": {"cell": {"a": 4.795, "c": 4.835}, "sites": [["V", "4j", 0.2433, 0, 0], ["Cr", "2f", 0.5, 0.5, 0.25], ["Ga", "2c", 0, 0.5, 0]], "relaxed_in": "r²SCAN", "before_relaxation": {"source": "a calculated one from the Open Quantum Materials Database", "space_group": "P4_2/mmc", "cell": {"a": 4.655, "c": 4.776}, "sites": [["V", "4j", 0.2595, 0, 0], ["Cr", "2f", 0.5, 0.5, 0.25], ["Ga", "2c", 0, 0.5, 0]]}}, "notes_on_the_results": {"notes": ["Another structure of this formula, one from OQMD in space group Ama2, lies 5 meV per atom above the crystal, which counts as a tie, and has nearly the same volume.", "In its magnetic order, a distortion strains the crystal by up to 0.4% and shifts atoms by up to 0.06 Å, which is averaged out in the structure that is given."]}, "run_times": {"relaxation_and_ground_state": ["The learned potential PET-OMat, first guess at the structure, which DFT may not use (8 atoms): 9 s on 4 vCPUs (Intel Xeon).", "r²SCAN single point, 21 runs: from 10 s (8 atoms, 432 k-points, light settings) to 75 s (8 atoms, 432 k-points, spin-polarised, light settings) on 4 vCPUs (Intel Xeon), summing to 13 min.", "r²SCAN single point, 21 runs (spin-polarised): from 5 s (8 atoms, 432 k-points, light settings) to 48 s (16 atoms, 432 k-points) on 16 vCPUs, summing to 6.7 min.", "r²SCAN relaxation, 9 runs (spin-polarised): from 10 s (8 atoms, 360 k-points, 8 steps) to 60 s (16 atoms, 160 k-points, 7 steps) on 16 vCPUs, summing to 5.2 min.", "r²SCAN single point, 5 runs (8 atoms, spin-polarised): from 21 s (5×5×5 k-mesh) to 3.5 min (360 k-points, light settings) on 4 vCPUs (Intel Xeon), summing to 6.8 min.", "r²SCAN single point with band energies (8 atoms, 810 k-points, bands at 497 k-points, spin-polarised): 63 s on 16 vCPUs (Intel Xeon).", "Together these used 4.8 vCPU-hours."]}}